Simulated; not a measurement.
{"formula": "GdCoC2", "space_group": "Amm2", "property": "Bader charges", "method": {"name": "r²SCAN, with Bader's analysis of the density", "program": "our DFT code", "known_error": "In our tests on over 100 crystals, our DFT code's and VASP's mean charges of an element differed by 0.01 e in the median, and by about 0.3 e at most, in perchlorates, where our DFT code's match a calculation with all the electrons."}, "notes": ["A Bader charge is not an oxidation state: in a salt it's usually smaller, and in an alloy it also counts how the atoms share the space.", "Our own script averages the atoms' charges, and gives any maximum of the density on a bond between two like atoms of a non-metal or metalloid to those atoms.", "Electrons between the atoms, as in an electride, count as an atom's unless the density has a maximum there.", "The remaining notes are on the crystal's structure and ground state.", "The crystal lies 14 meV per atom above another structure of this formula, one built by analogy with a form of SmCoC₂, in space group Cc.", "A real form can lie above another if it is made at high pressure or temperature. DFT can also misrank two forms, as r²SCAN puts rutile above anatase, and hcp Co above bcc.", "r²SCAN puts the magnetic metals Cr, Fe and Co too low in energy beside many of their compounds, so one that has been made can seem unstable, most of all where that element is among its competing phases.", "r²SCAN can choose the wrong magnetic order in a metal."], "caution": "The crystal's structure or ground state is in some doubt; see the notes after the results.", "values": {"mean_charges_e": {"Gd": 1.75, "Co": 0.14, "C": -0.95}, "mean_basin_volumes_Å3": {"Gd": 15.2, "Co": 12.5, "C": 10.6}}, "structure": {"cell": {"a": 3.645, "b": 4.481, "c": 5.994}, "sites": [["Gd", "2a", 0, 0, 0], ["Co", "2b", 0.5, 0, 0.3851], ["C", "4e", 0.5, 0.1534, 0.6924]], "relaxed_in": "r²SCAN", "starting_structure": "a calculated one from the Materials Project"}, "ground_state": {"method": "r²SCAN", "program": "our DFT code", "energy_above_hull_meV_per_atom": 14, "magnetic_order": "ferromagnetic", "kind_of_order_is_decided_in_this_method": false}, "notes_on_the_results": {"notes": ["The remaining notes are on the crystal's structure and ground state.", "The magnetic order is undecided, since the lowest states are too close to rank with confidence."]}, "run_times": {"this_property": ["Our DFT code, r²SCAN single point with Bader charges (4 atoms, 4,320 k-points, spin-polarised): 74 s on 16 vCPUs (AMD EPYC)."]}}